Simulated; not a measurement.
{"formula": "Bi2SiO5", "space_group": "Cmc2_1", "property": "point defect", "of": {"defect": "O vacancy", "site": ["O", "8b", 0.2512, 0.4864, 0.2248]}, "method": {"name": "HSE06 supercell at one k-point, with the atoms held where r²SCAN left them after a search in PBEsol, and corrected for its size", "program": "VASP 6.6.1, with our DFT code for the band gap and the permittivities, and pydefect 0.10.1 for the correction", "known_error": "Seven anion vacancies' levels were 0.5 eV from measured ones on average."}, "notes": ["In such a compound of Bi, HSE06's gap may be too wide as well as too narrow, and the levels' depths err with it.", "The remaining notes are on the crystal's structure and ground state.", "With spin–orbit coupling a gap in r²SCAN is usually too narrow, so it needn't be nearer the real one than the gap without."], "caution": "Some of these results are doubtful; see the notes after them.", "structure": {"cell": {"a": 15.236, "b": 5.49, "c": 5.34}, "sites": [["Bi", "8b", 0.1654, 0.2186, 0], ["Si", "4a", 0, 0.3223, 0.4382], ["O", "4a", 0, 0.4777, 0.7036], ["O", "8b", 0.0909, 0.1741, 0.4179], ["O", "8b", 0.2512, 0.4864, 0.2248]], "relaxed_in": "r²SCAN", "starting_structure": "a calculated one from the Materials Project"}, "values": {"host_band_gap_eV": 4.02, "stable_charges": [2, 0], "further_charges_may_be_stable": true, "transition_levels": [{"charges": "+2/0", "above_valence_band_eV": 2.58, "below_conduction_band_eV": 1.45}]}, "ground_state": {"method": "r²SCAN", "program": "our DFT code", "energy_above_hull_meV_per_atom": 11, "magnetic_order": "none"}, "notes_on_the_results": {"notes": ["Charges from +2 to 0 were calculated, in a supercell of 64 atoms whose images lie 9.7 Å apart. There, at one mean-value k-point, away from Γ, VASP relaxed eight defect structures with PBEsol, and then, with r²SCAN, the best at each charge that the defect held. A relaxation stops, often at its first step in the second functional, once it is predicted to gain under 4 meV more in the first or 8 meV in the second, and that gain is counted. One that runs out of steps may have up to 50 meV left. The size correction (after Kumagai and Oba) uses a static permittivity of 16 to 46 by axis. Of three sites it is on the one that is lowest at a charge of +2, by 2.14 and 3.65 eV in PBEsol. Its other charges were started only there, and on another site its levels may differ.", "VASP then ran HSE06 on three of the defect's structures and on the perfect cell, with the atoms held. Those are the states that were stable in r²SCAN or might become so, and the hybrid hasn't tested any other charge. The valence-band top is the perfect cell's highest level, moved by r²SCAN's step from its k-point to the true top, and the gap of 4.0 eV is HSE06's by our DFT code. These values leave out spin–orbit coupling, which narrows the ground state's gap by 0.35 eV.", "As the Fermi level rises through the gap, the defect's charge goes from +2 to 0. (+2/0) lies 2.58 eV above the valence-band top and 1.45 eV below the conduction-band bottom. It takes more than one electron at once (negative U), and there the charge +1 lies 0.21 eV higher. No negative state was found to be stable in the gap.", "Counting from the valence-band top, the study from r²SCAN's energies, in the same gap, has (+2/0) at 2.57 eV.", "At a charge of +2, its 4 nearest Bi (at first 2.16 to 2.55 Å away) move about 0.25 Å outwards. At a charge of 0, its 4 nearest Bi (at first 2.16 to 2.55 Å away) move by up to 0.2 Å outwards and 0.3 Å inwards.", "No run was made at a negative charge, since the search stops where PBEsol shows no level of the defect's own for more electrons, so such a state isn't ruled out.", "The remaining notes are on the crystal's structure and ground state.", "Without spin–orbit coupling, a wide gap in r²SCAN of an oxide of Bi is typically within about 10% of the measured edge of absorption."]}, "run_times": {"this_property": ["Our DFT code, HSE06 single point (16 atoms, 24 k-points): 20 s on 16 vCPUs (AMD EPYC).", "Our DFT code, r²SCAN single point with band energies (16 atoms, 100 k-points, bands at 4 k-points): 19 s on 4 vCPUs (AMD EPYC).", "Our DFT code, r²SCAN DFPT Γ-point phonons, permittivity and Born charges with their ground state (16 atoms, 36 k-points, 36-point k-mesh for the density and further k-points of its own for the field's response): 72 s on 4 vCPUs (AMD EPYC 9R05).", "Our DFT code, r²SCAN DFPT Γ-point phonons with their ground state (16 atoms, 200 k-points): 54 s on 16 vCPUs (AMD EPYC).", "pydefect, finite-size charge corrections, 10 runs: 2 to 3 s each on 4 vCPUs (AMD EPYC), summing to 21 s.", "Its runs, timed or not, include those on the perfect crystal, and the semilocal search for the defect's structures."]}}